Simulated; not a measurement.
{"material": "amorphous SiO₂/largely crystalline HfO₂ with an oxide layer of 75% Zr and 25% Ta", "family": "dipole layers between amorphous silica and largely crystalline hafnia", "design": {"dopant": "Zr", "codopant": "Ta", "share": 25}, "added_cations_1e14_per_cm2": {"Ta": 1.81, "Zr": 5.44}, "method": "Learned potentials made this structure. NEP89 quenched the two films, and PET-MAD relaxed them, and then, with every mass set to 25 u, melted the middle of the stack at 5000 K, held it at 3200 K for 4.5 ps, cooled it to 1400 K in 9 ps and then to 100 K, and relaxed it. r²SCAN at 500 eV (PAW, Γ point, dipole correction) then relaxed it for up to 12 steps, towards 0.12 eV/Å. Atoms tagged 0 stayed where the potentials put them, and those tagged 2 moved as one body. The undoped stacks' and crystalline oxides' values were calculated beforehand in the DFT code, with the same PAW files. A threshold shift is the vacuum step of a blank, which is the same stack with a layer of HfO₂, less this stack's.", "check_against_measurements": "This method missed its check: for six elements, differences between mean shifts were 0.32 V off, where 0.25 was allowed and predicting no change gives 0.44. That supports a large change's direction, and not its size. The other quantities are unchecked. No measured shift was compared for Zr.", "limits": "There is no silicon channel, gate metal or fixed charge, and the layer was put at the interface by hand. The potentials have no explicit long-range electrostatics. PET-MAD's energies favour large dipoles more than r²SCAN's do, so it probably exaggerates differences between layers. The slab's free faces can set its gap. The melt's height is fixed by an assumed volume for each oxide, which the added thickness mostly repeats.", "note": "This is one small glass. Its step scatters from glass to glass by 0.6 to 1.2 V, depending on the layer, so only the mean of many is a prediction. A state's shares are as the DFT code divides it among the atoms, and another division would give other shares.", "zero_of_the_shifts": "The blank only adds HfO₂ to HfO₂, which should shift nothing, yet its vacuum step lies 0.26 ± 0.05 V from that of the stack with no layer, for an unknown cause. So the zero of these shifts is unsure by about that much, and those from the blank were mostly more negative than the measured ones. This layer's mean shift is negative from the blank and positive from the stack with no layer, so the calculation doesn't show which way it moves a threshold.", "threshold_shift_of_all_cells_V": {"mean": -0.126, "standard_error": 0.059, "cells": 127, "mean_from_the_stack_with_no_layer": 0.139}, "r2SCAN": {"vacuum_step_hafnia_less_silica_eV": -1.674, "slab_gap_eV": 3.96, "highest_filled_state_shares": {"O": 0.96, "Si": 0.0, "Hf": 0.04, "Ta": 0.0, "Zr": 0.0}, "lowest_empty_state_shares": {"O": 0.36, "Si": 0.01, "Hf": 0.01, "Ta": 0.38, "Zr": 0.23}, "threshold_shift_V": -0.325, "largest_force_left_eV_per_angstrom": 0.142, "dopants": {"Ta": {"effective_coordination_number": 4.46, "oxygen_bond_angstrom": 1.911, "share_of_its_oxygens_on_Si": 0.44, "share_of_its_oxygens_on_Hf": 0.11}, "Zr": {"effective_coordination_number": 5.79, "oxygen_bond_angstrom": 2.102, "share_of_its_oxygens_on_Si": 0.07, "share_of_its_oxygens_on_Hf": 0.79}}, "Si_O_Si_bridges": 44, "oxygens_on_one_Si": 8, "O_O_bonds": 0}, "HSE06_on_that_structure": {"vacuum_step_hafnia_less_silica_eV": -1.761, "slab_gap_eV": 5.064}, "structure_from_the_learned_potentials": {"cell_angstrom": [10.5, 10.5, 29.0], "elements": "O O O O Si O O Si O O O Si O O Si O O Si O O O O O O O O O O Si O Si O Si O O Si O Si O O O O Si O Si O O Si O O Si Si Si O O Si O O O O O Si Si O Si Si O Si Si Si O O O O O O O O O O O Hf Hf O Hf Hf O O O O O O O O O O O O O Hf O Hf O Hf O O O Hf O O O O Hf O O O O O Hf O Hf O Hf Hf Hf Hf Hf Hf Hf Hf O O O Hf Hf O O Hf O O O Hf O Hf O O Ta O O O Zr O O O Ta Zr O O O O O Zr O O Zr O Zr O Zr", "tags": "1011110101001111001100110100100110001000100101010101011100000001010010011121111122212121112221212222221212111222111122121121111121221222222211121111111111111111111111111", "positions_angstrom": [[1.371, 1.648, 9.968], [8.316, 8.392, 5.268], [5.791, 1.3, 12.172], [3.595, 2.754, 12.424], [4.822, 2.392, 11.427], [8.401, 4.294, 11.832], [6.318, 6.711, 5.09], [7.047, 0.663, 11.361], [1.421, 1.264, 5.344], [4.483, 1.775, 9.955], [6.534, 1.057, 5.768], [5.37, 5.598, 5.781], [6.407, 0.002, 10.035], [4.261, 5.286, 9.534], [9.143, 9.373, 11.151], [10.344, 2.486, 11.887], [9.181, 1.003, 5.41], [1.27, 0.757, 8.641], [6.365, 8.096, 14.86], [4.469, 1.624, 18.223], [0.269, 9.429, 5.544], [5.67, 9.144, 5.576], [7.994, 6.644, 12.689], [3.178, 7.54, 8.647], [2.613, 5.385, 7.384], [6.652, 6.011, 10.55], [7.86, 4.992, 7.946], [8.038, 2.604, 7.126], [5.238, 5.33, 10.818], [3.978, 0.631, 5.544], [2.709, 4.539, 6.0], [9.135, 6.042, 10.056], [2.709, 8.763, 9.581], [3.137, 3.019, 6.298], [5.168, 0.045, 7.842], [8.206, 8.943, 8.169], [1.455, 9.641, 9.097], [0.126, 0.5, 5.927], [1.202, 4.577, 5.408], [2.591, 0.856, 7.714], [5.554, 3.819, 11.254], [9.595, 8.329, 7.59], [6.825, 8.054, 5.851], [4.46, 6.207, 11.969], [2.78, 1.459, 6.213], [3.942, 9.715, 9.963], [8.992, 4.563, 5.606], [8.083, 5.815, 11.324], [10.44, 6.802, 5.616], [1.676, 0.604, 12.554], [10.389, 5.257, 6.089], [0.231, 7.882, 13.346], [3.793, 6.082, 8.225], [10.15, 0.086, 10.865], [9.483, 3.538, 9.562], [0.713, 1.188, 11.421], [3.939, 5.173, 5.113], [8.042, 10.459, 7.603], [7.034, 8.044, 7.48], [0.086, 0.824, 7.539], [4.993, 6.322, 7.182], [9.786, 8.22, 5.974], [7.77, 4.099, 6.596], [8.462, 8.85, 9.775], [9.235, 4.966, 8.815], [4.963, 0.307, 9.398], [6.305, 4.276, 5.938], [5.329, 0.082, 6.219], [9.066, 3.052, 11.054], [7.97, 1.132, 6.491], [10.423, 5.112, 7.723], [1.446, 6.779, 13.129], [1.307, 8.166, 17.797], [2.067, 5.289, 18.184], [5.7, 7.084, 23.856], [9.762, 7.079, 20.189], [4.523, 3.542, 20.141], [7.054, 3.529, 20.106], [4.685, 0.11, 20.353], [8.729, 7.317, 16.54], [8.462, 1.833, 22.094], [1.742, 8.83, 23.482], [4.329, 0.081, 22.383], [4.086, 7.239, 16.444], [9.576, 3.583, 22.383], [5.913, 5.359, 19.802], [5.74, 5.327, 21.9], [7.21, 5.269, 18.218], [4.165, 0.122, 15.955], [9.841, 7.286, 14.525], [8.142, 7.079, 23.909], [2.89, 0.08, 23.907], [3.213, 5.331, 22.095], [1.777, 3.557, 20.029], [0.449, 7.082, 23.854], [9.792, 3.539, 20.256], [5.7, 3.58, 23.858], [0.492, 8.829, 21.898], [2.89, 3.58, 23.91], [1.742, 5.33, 23.482], [8.141, 0.08, 23.907], [6.994, 8.829, 23.484], [3.544, 8.839, 13.633], [1.742, 1.828, 23.483], [9.408, 8.983, 18.349], [0.49, 5.331, 21.896], [9.903, 0.114, 20.302], [0.468, 8.818, 19.739], [4.485, 7.115, 20.137], [3.213, 1.832, 22.094], [8.464, 8.83, 22.093], [8.462, 5.332, 22.092], [10.39, 8.673, 16.276], [9.572, 1.882, 18.274], [1.789, 7.116, 20.041], [1.617, 10.221, 16.279], [8.141, 3.582, 23.91], [5.74, 1.822, 21.901], [7.804, 6.812, 14.711], [0.49, 1.822, 21.898], [3.19, 3.584, 18.549], [7.035, 0.061, 19.421], [6.993, 1.829, 23.485], [5.727, 8.87, 19.745], [2.824, 0.208, 17.8], [0.684, 5.332, 19.772], [0.587, 1.774, 19.729], [8.462, 3.645, 18.691], [4.327, 3.582, 22.387], [5.872, 1.738, 19.798], [2.89, 7.08, 23.908], [5.741, 8.828, 21.9], [1.761, 10.425, 19.483], [9.579, 0.081, 22.381], [6.993, 5.33, 23.485], [3.213, 8.83, 22.093], [0.45, 3.582, 23.852], [4.328, 7.082, 22.384], [5.7, 0.082, 23.856], [0.449, 0.081, 23.854], [7.972, 1.888, 10.902], [8.383, 0.274, 17.81], [5.392, 2.459, 14.557], [9.578, 7.081, 22.381], [7.006, 7.108, 20.073], [0.819, 9.12, 14.225], [3.132, 7.382, 12.606], [4.13, 3.522, 16.47], [4.557, 5.365, 18.235], [2.406, 2.04, 14.816], [5.428, 8.91, 16.381], [6.584, 8.286, 17.915], [6.727, 0.093, 16.51], [7.033, 2.278, 17.81], [3.718, 3.218, 14.286], [8.383, 7.003, 18.529], [2.436, 8.073, 11.056], [6.715, 5.307, 15.377], [1.927, 2.03, 18.06], [9.339, 10.26, 16.139], [9.713, 5.269, 18.358], [2.361, 0.007, 14.418], [3.729, 5.115, 14.428], [10.018, 8.267, 11.96], [4.91, 5.441, 16.125], [4.116, 9.08, 18.289], [5.556, 1.725, 16.442], [7.929, 9.999, 12.07], [3.097, 7.098, 18.474]]}, "structure_after_r2SCAN": {"cell_angstrom": [10.5, 10.5, 29.0], "elements": "O O O O Si O O Si O O O Si O O Si O O Si O O O O O O O O O O Si O Si O Si O O Si O Si O O O O Si O Si O O Si O O Si Si Si O O Si O O O O O Si Si O Si Si O Si Si Si O O O O O O O O O O O Hf Hf O Hf Hf O O O O O O O O O O O O O Hf O Hf O Hf O O O Hf O O O O Hf O O O O O Hf O Hf O Hf Hf Hf Hf Hf Hf Hf Hf O O O Hf Hf O O Hf O O O Hf O Hf O O Ta O O O Zr O O O Ta Zr O O O O O Zr O O Zr O Zr O Zr", "tags": "1011110101001111001100110100100110001000100101010101011100000001010010011121111122212121112221212222221212111222111122121121111121221222222211121111111111111111111111111", "positions_angstrom": [[1.245, 1.733, 9.904], [8.316, 8.392, 5.268], [5.481, 1.309, 12.159], [3.198, 2.831, 12.154], [4.575, 2.438, 11.364], [8.457, 4.561, 11.914], [6.318, 6.711, 5.09], [6.872, 0.829, 11.444], [1.421, 1.264, 5.344], [4.345, 1.824, 9.868], [6.534, 1.057, 5.768], [5.37, 5.598, 5.781], [6.418, 0.287, 9.993], [4.176, 5.217, 9.514], [8.929, 9.495, 11.1], [10.275, 2.577, 11.905], [9.181, 1.003, 5.41], [1.27, 0.757, 8.641], [5.831, 8.319, 14.483], [3.595, 1.839, 17.855], [0.269, 9.429, 5.544], [5.67, 9.144, 5.576], [7.67, 6.957, 12.356], [3.199, 7.541, 8.706], [2.613, 5.385, 7.384], [6.582, 5.839, 10.336], [7.86, 4.992, 7.946], [8.038, 2.604, 7.126], [5.135, 5.346, 10.808], [3.978, 0.631, 5.544], [2.709, 4.539, 6.0], [9.102, 6.129, 9.965], [2.744, 8.737, 9.711], [3.137, 3.019, 6.298], [5.168, 0.045, 7.842], [8.206, 8.943, 8.169], [1.509, 9.684, 9.217], [0.126, 0.5, 5.927], [1.202, 4.577, 5.408], [2.591, 0.856, 7.714], [5.358, 3.85, 11.374], [9.595, 8.329, 7.59], [6.825, 8.054, 5.851], [4.465, 6.364, 11.894], [2.78, 1.459, 6.213], [4.005, 9.708, 10.01], [8.992, 4.563, 5.606], [7.978, 5.945, 11.16], [10.44, 6.802, 5.616], [1.443, 0.528, 12.359], [10.389, 5.257, 6.089], [-0.085, 7.875, 13.222], [3.793, 6.082, 8.225], [9.86, 0.253, 10.712], [9.355, 3.57, 9.642], [0.508, 1.258, 11.291], [3.939, 5.173, 5.113], [8.042, 10.459, 7.603], [7.034, 8.044, 7.48], [0.086, 0.824, 7.539], [4.993, 6.322, 7.182], [9.786, 8.22, 5.974], [7.77, 4.099, 6.596], [8.275, 8.862, 9.77], [9.235, 4.966, 8.815], [4.929, 0.36, 9.385], [6.305, 4.276, 5.938], [5.329, 0.082, 6.219], [8.964, 3.214, 11.182], [7.97, 1.132, 6.491], [10.423, 5.112, 7.723], [1.117, 6.8, 13.046], [0.478, 8.328, 17.482], [1.104, 5.454, 17.827], [4.723, 7.251, 23.493], [8.835, 7.239, 19.829], [3.577, 3.666, 19.82], [6.13, 3.75, 19.731], [3.703, 0.286, 19.946], [7.986, 7.532, 16.185], [7.485, 2.0, 21.731], [0.765, 8.996, 23.119], [3.352, 0.248, 22.02], [3.53, 7.268, 16.175], [8.599, 3.75, 22.02], [4.985, 5.531, 19.478], [4.763, 5.494, 21.537], [6.14, 5.441, 17.695], [3.465, 0.256, 15.656], [9.361, 7.348, 14.318], [7.164, 7.246, 23.546], [1.913, 0.247, 23.544], [2.236, 5.498, 21.732], [0.841, 3.766, 19.709], [-0.528, 7.249, 23.491], [8.844, 3.711, 19.887], [4.723, 3.747, 23.495], [-0.485, 8.996, 21.534], [1.913, 3.747, 23.547], [0.764, 5.497, 23.119], [7.164, 0.247, 23.544], [6.017, 8.996, 23.121], [3.14, 8.753, 13.814], [0.765, 1.995, 23.12], [8.53, 9.112, 18.048], [-0.487, 5.498, 21.533], [8.943, 0.296, 19.912], [-0.428, 8.972, 19.415], [3.564, 7.289, 19.804], [2.236, 1.999, 21.731], [7.487, 8.997, 21.73], [7.484, 5.498, 21.729], [9.677, 8.855, 15.958], [8.668, 2.083, 17.918], [0.885, 7.26, 19.705], [0.903, 10.482, 16.081], [7.164, 3.749, 23.547], [4.763, 1.989, 21.538], [7.248, 6.996, 14.334], [-0.487, 1.988, 21.535], [2.243, 3.773, 18.237], [6.1, 0.225, 19.093], [6.016, 1.996, 23.122], [4.824, 9.037, 19.363], [2.045, 0.377, 17.64], [-0.27, 5.516, 19.412], [-0.345, 1.955, 19.382], [7.533, 3.808, 18.31], [3.35, 3.749, 22.024], [4.949, 1.908, 19.454], [1.913, 7.247, 23.545], [4.764, 8.995, 21.537], [0.842, 10.589, 19.203], [8.602, 0.248, 22.018], [6.016, 5.497, 23.122], [2.236, 8.997, 21.73], [-0.527, 3.749, 23.489], [3.351, 7.249, 22.021], [4.723, 0.248, 23.493], [-0.528, 0.248, 23.491], [7.774, 2.142, 11.264], [7.557, 0.394, 17.502], [4.802, 2.721, 14.299], [8.601, 7.248, 22.018], [6.098, 7.234, 19.694], [0.375, 9.147, 14.137], [2.961, 7.208, 12.791], [3.444, 3.773, 16.112], [3.584, 5.493, 18.009], [1.889, 2.217, 14.498], [4.681, 9.011, 15.888], [5.762, 8.463, 17.553], [5.948, 0.231, 16.2], [6.141, 2.437, 17.507], [3.129, 3.461, 13.965], [7.479, 7.206, 18.133], [2.456, 8.031, 11.167], [6.157, 5.5, 14.952], [1.047, 2.188, 17.8], [8.599, 10.442, 15.873], [8.719, 5.445, 18.002], [1.852, 0.091, 14.277], [3.21, 5.427, 14.031], [9.859, 8.39, 11.816], [4.491, 5.545, 16.033], [3.253, 9.174, 17.932], [4.768, 1.854, 16.112], [7.752, 10.108, 12.077], [2.218, 7.226, 18.14]]}, "run_times": ["melt and quench of 2 cells with the learned potential PET-MAD, 64 runs (169 atoms): 3,575 to 5,745 s each on 4 vCPUs (AMD EPYC).", "r²SCAN relaxation, 128 runs (169 atoms): 101 to 1,097 s each on 16 vCPUs (AMD EPYC, Intel Xeon).", "HSE06 single point, 4 runs (169 atoms): 649 to 826 s each on 16 vCPUs (AMD EPYC, Intel Xeon)."]}